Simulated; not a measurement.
{"formula": "Ni24Pt5", "space_group": "I-43m", "property": "magnetocrystalline anisotropy and orbital moments", "method": {"name": "r²SCAN with spin–orbit coupling, by second variation with a local stand-in for r²SCAN's exchange–correlation kernel in the spins' response", "program": "dft", "known_error": "We haven't tested its orbital moments against measurements."}, "notes": ["Orbital moments are means over a site's atoms, within atomic spheres, in second variation, and positive where parallel to the atom's spin.", "The finest k-mesh has 125 points, with 182 empty bands and a smearing of 0.1 eV.", "An element's sites are numbered as they come in the structure.", "The remaining notes are on the crystal's structure and ground state.", "r²SCAN can give a metal moments that are too large, or that the real one lacks, and can choose the wrong order."], "structure": {"cell": {"a": 8.732}, "sites": [["Ni", "24g", 0.092, 0.092, 0.2842], ["Ni", "24g", 0.1368, 0.1368, 0.5393], ["Pt", "2a", 0, 0, 0], ["Pt", "8c", 0.3131, 0.3131, 0.3131]], "relaxed_in": "r²SCAN", "starting_structure": "a calculated one from the Alexandria database"}, "values": {"anisotropy_constant_MJ_per_m3": null, "spin_magnetisation_T": 0.68, "orbital_moments_μB": {"spins along a": {"Ni1": 0.035, "Ni2": 0.049, "Pt1": 0.065, "Pt2": 0.079}}}, "ground_state": {"method": "r²SCAN", "program": "dft", "energy_above_hull_meV_per_atom": 73, "magnetic_order": "ferromagnetic"}, "notes_on_the_results": {"notes": ["Spin–orbit coupling is added to the collinear state by second variation. In r²SCAN the spin moments within atomic spheres are Ni1 0.83, Ni2 0.83, Pt1 0.16, Pt2 0.24 μB.", "The crystal and its order are cubic, so to second order in the coupling no direction is favoured. The fourth-order constant that is left isn't calculated. In a metal it is usually some hundredths of a MJ/m³, but can be much more where an atom has a large orbital moment."]}, "run_times": {"this_property": ["r²SCAN single point with force-theorem magnetic anisotropy (29 atoms, 5×5×5 k-mesh, spin-polarised): 3.5 min on 16 vCPUs (Intel Xeon)."]}}